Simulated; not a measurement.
{"material": "amorphous SiO₂/largely crystalline HfO₂ with an oxide layer of Al", "family": "dipole layers between amorphous silica and largely crystalline hafnia", "design": {"dopant": "Al", "codopant": null, "share": 50}, "added_cations_1e14_per_cm2": {"Al": 7.26}, "method": "Learned potentials made this structure. NEP89 quenched the two films, and PET-MAD relaxed them, and then, with every mass set to 25 u, melted the middle of the stack at 5000 K, held it at 3200 K for 4.5 ps, cooled it to 1400 K in 9 ps and then to 100 K, and relaxed it. r²SCAN at 500 eV (PAW, Γ point, dipole correction) then relaxed it for up to 12 steps, towards 0.12 eV/Å. Atoms tagged 0 stayed where the potentials put them, and those tagged 2 moved as one body. The undoped stacks' and crystalline oxides' values were calculated beforehand in the DFT code, with the same PAW files. A threshold shift is the vacuum step of a blank, which is the same stack with a layer of HfO₂, less this stack's.", "check_against_measurements": "This method missed its check: for six elements, differences between mean shifts were 0.32 V off, where 0.25 was allowed and predicting no change gives 0.44. That supports a large change's direction, and not its size. The other quantities are unchecked. Measured with Al alone, in other stacks: +40 mV for each 10¹⁴/cm² (Suarez-Segovia et al., IEEE Electron Device Letters), and +0.12 V for 0.56 nm of its oxide (Zheng et al., IEEE Transactions on Electron Devices, 2022).", "limits": "There is no silicon channel, gate metal or fixed charge, and the layer was put at the interface by hand. The potentials have no explicit long-range electrostatics. PET-MAD's energies favour large dipoles more than r²SCAN's do, so it probably exaggerates differences between layers. The slab's free faces can set its gap. The melt's height is fixed by an assumed volume for each oxide, which the added thickness mostly repeats.", "note": "This is one small glass. Its step scatters from glass to glass by 0.6 to 1.2 V, depending on the layer, so only the mean of many is a prediction. A state's shares are as the DFT code divides it among the atoms, and another division would give other shares.", "zero_of_the_shifts": "The blank only adds HfO₂ to HfO₂, which should shift nothing, yet its vacuum step lies 0.26 ± 0.05 V from that of the stack with no layer, for an unknown cause. So the zero of these shifts is unsure by about that much, and those from the blank were mostly more negative than the measured ones.", "threshold_shift_of_all_cells_V": {"mean": 0.183, "standard_error": 0.08, "cells": 128, "mean_from_the_stack_with_no_layer": 0.448}, "r2SCAN": {"vacuum_step_hafnia_less_silica_eV": -0.552, "slab_gap_eV": 3.812, "highest_filled_state_shares": {"O": 0.93, "Si": 0.07, "Hf": 0.0, "Al": 0.0}, "lowest_empty_state_shares": {"O": 0.42, "Si": 0.0, "Hf": 0.58, "Al": 0.0}, "threshold_shift_V": -0.222, "largest_force_left_eV_per_angstrom": 0.067, "dopants": {"Al": {"effective_coordination_number": 4.22, "oxygen_bond_angstrom": 1.789, "share_of_its_oxygens_on_Si": 0.15, "share_of_its_oxygens_on_Hf": 0.81}}, "Si_O_Si_bridges": 44, "oxygens_on_one_Si": 7, "O_O_bonds": 0}, "structure_from_the_learned_potentials": {"cell_angstrom": [10.5, 10.5, 28.0], "elements": "O O O O O O Si O O O O Si O Si O O O O O O Si Si O O O Si O O Si Si O O Si O O O Si Si O O O Si O Si O Si O O O O O Si Si Si O O Si Si O Si O Si O Si O O O Si O O O Si O O O Hf O O O Hf Hf Hf O O O Hf Hf O O O O O O O O O O O Hf O O Hf O Hf O Hf O O Hf Hf O O Hf O O Hf Hf Hf O O O O O Hf Hf Hf O O O O O O Hf O O O Hf Hf O O Hf Hf O O O Al O Al Al Al O Al O Al O O O O Al O Al O O O", "tags": "10001101011011010100010001101011110100110100101110011000110110110010001012112222121121221212222111111221211221212112211222212111121221121112221211111111111111111111", "positions_angstrom": [[7.969, 8.327, 15.366], [0.661, 9.747, 8.002], [6.392, 0.08, 5.737], [7.056, 6.276, 7.627], [9.275, 1.15, 11.52], [6.584, 4.303, 9.379], [3.548, 4.322, 8.249], [1.021, 0.555, 12.558], [1.014, 5.761, 5.379], [1.138, 9.459, 10.415], [4.54, 6.479, 11.965], [2.032, 4.522, 5.678], [2.478, 4.849, 12.077], [6.63, 9.133, 9.751], [0.21, 8.219, 5.884], [8.529, 1.964, 9.219], [8.786, 9.761, 6.727], [3.642, 5.303, 9.58], [6.623, 9.384, 8.151], [3.448, 2.837, 8.896], [7.683, 5.137, 8.558], [4.26, 8.056, 11.344], [4.848, 4.446, 7.28], [6.923, 8.059, 5.802], [3.56, 4.6, 5.026], [0.036, 5.808, 9.319], [4.89, 3.943, 11.417], [0.083, 6.417, 7.79], [1.464, 10.469, 9.226], [8.781, 2.547, 7.751], [7.515, 7.894, 10.353], [0.545, 4.978, 13.899], [1.219, 9.776, 13.511], [4.443, 9.014, 12.584], [0.452, 0.403, 5.624], [0.677, 3.011, 12.041], [10.4, 6.648, 6.18], [6.131, 1.59, 6.304], [0.58, 4.407, 9.572], [8.55, 7.073, 12.624], [1.228, 3.154, 5.229], [1.476, 3.976, 13.063], [7.602, 1.926, 6.864], [0.953, 1.858, 6.19], [0.28, 6.982, 10.474], [5.069, 4.354, 5.673], [8.734, 5.821, 9.732], [2.807, 7.662, 10.789], [7.077, 2.56, 11.31], [2.431, 1.623, 6.8], [10.278, 2.245, 7.244], [0.348, 1.558, 11.466], [7.975, 1.393, 10.614], [3.51, 1.493, 7.992], [5.62, 2.829, 5.352], [5.017, 1.381, 7.458], [8.028, 6.604, 11.191], [6.431, 3.987, 10.97], [8.871, 6.285, 5.694], [3.775, 5.095, 11.195], [0.927, 1.338, 9.943], [7.275, 6.494, 6.035], [7.095, 5.328, 11.623], [1.283, 8.05, 11.118], [2.263, 4.556, 7.29], [8.531, 4.134, 7.619], [7.105, 0.025, 10.448], [10.399, 9.663, 6.556], [6.222, 5.468, 5.28], [3.064, 0.186, 8.801], [1.129, 8.368, 12.721], [7.186, 9.444, 6.616], [0.324, 9.957, 14.848], [4.077, 10.137, 22.962], [2.042, 7.636, 17.838], [7.27, 4.949, 16.97], [9.313, 2.491, 20.96], [7.573, 7.697, 22.916], [7.579, 10.14, 22.964], [5.824, 3.738, 22.544], [5.296, 2.967, 18.704], [7.575, 1.08, 21.439], [0.978, 0.537, 19.362], [7.082, 4.035, 18.878], [4.074, 2.444, 22.911], [9.666, 8.888, 16.226], [4.079, 6.325, 21.438], [9.326, 10.461, 21.15], [3.094, 2.118, 16.517], [4.073, 4.888, 22.97], [0.62, 1.534, 16.982], [2.319, 2.484, 20.959], [0.579, 4.884, 22.974], [9.321, 7.738, 20.958], [5.828, 10.462, 21.147], [0.553, 3.443, 18.998], [8.657, 0.314, 16.572], [5.461, 3.92, 16.834], [2.24, 5.556, 18.522], [9.158, 5.453, 17.786], [6.519, 6.765, 17.066], [5.828, 8.99, 22.536], [5.822, 2.488, 20.956], [1.612, 1.483, 15.214], [7.574, 4.889, 22.974], [9.046, 3.303, 18.993], [6.059, 7.238, 14.375], [0.569, 2.442, 22.914], [9.323, 3.739, 22.548], [4.578, 10.373, 17.572], [5.827, 5.209, 21.154], [3.966, 1.338, 19.18], [7.576, 6.328, 21.444], [2.59, 10.172, 17.374], [3.448, 7.709, 14.72], [2.33, 8.987, 22.537], [0.58, 6.322, 21.442], [5.694, 7.619, 18.853], [4.644, 8.258, 17.06], [2.335, 7.734, 20.952], [7.568, 2.446, 22.917], [4.083, 7.695, 22.91], [9.327, 5.212, 21.162], [2.137, 9.262, 19.11], [4.076, 1.076, 21.436], [10.3, 5.246, 15.73], [0.508, 6.314, 19.394], [7.562, 6.801, 19.404], [3.383, 3.79, 18.583], [0.584, 7.693, 22.908], [8.041, 1.419, 19.222], [2.327, 5.206, 21.152], [9.327, 8.991, 22.542], [3.509, 5.86, 16.834], [5.966, 1.408, 17.576], [0.577, 10.134, 22.967], [3.556, 4.09, 15.945], [1.957, 2.092, 18.468], [4.12, 6.372, 19.333], [2.324, 10.458, 21.148], [0.575, 1.074, 21.441], [2.325, 3.738, 22.544], [8.698, 3.122, 16.953], [5.828, 7.737, 20.952], [10.498, 7.153, 15.663], [9.331, 6.947, 18.932], [2.351, 3.114, 14.189], [7.82, 6.91, 14.234], [6.224, 8.308, 16.011], [4.554, 6.505, 13.896], [8.22, 5.43, 15.158], [7.469, 0.467, 17.87], [2.644, 10.294, 14.226], [3.182, 7.506, 16.489], [9.667, 8.461, 18.104], [6.585, 9.407, 17.907], [4.322, 4.898, 14.352], [1.452, 4.61, 16.728], [9.533, 1.799, 16.202], [5.136, 8.612, 10.126], [4.119, 9.344, 14.251], [4.141, 9.228, 19.273], [5.296, 9.864, 15.422], [10.332, 2.261, 14.744]]}, "structure_after_r2SCAN": {"cell_angstrom": [10.5, 10.5, 28.0], "elements": "O O O O O O Si O O O O Si O Si O O O O O O Si Si O O O Si O O Si Si O O Si O O O Si Si O O O Si O Si O Si O O O O O Si Si Si O O Si Si O Si O Si O Si O O O Si O O O Si O O O Hf O O O Hf Hf Hf O O O Hf Hf O O O O O O O O O O O Hf O O Hf O Hf O Hf O O Hf Hf O O Hf O O Hf Hf Hf O O O O O Hf Hf Hf O O O O O O Hf O O O Hf Hf O O Hf Hf O O O Al O Al Al Al O Al O Al O O O O Al O Al O O O", "tags": "10001101011011010100010001101011110100110100101110011000110110110010001012112222121121221212222111111221211221212112211222212111121221121112221211111111111111111111", "positions_angstrom": [[8.186, 8.201, 15.216], [0.661, 9.747, 8.002], [6.392, 0.08, 5.737], [7.056, 6.276, 7.627], [9.31, 1.081, 11.518], [6.607, 4.286, 9.376], [3.548, 4.322, 8.249], [1.129, 0.439, 12.451], [1.014, 5.761, 5.379], [1.168, 9.362, 10.359], [4.622, 6.416, 11.852], [2.032, 4.522, 5.678], [2.525, 4.816, 11.982], [6.681, 9.109, 9.738], [0.21, 8.219, 5.884], [8.542, 1.932, 9.21], [8.786, 9.761, 6.727], [3.682, 5.307, 9.543], [6.623, 9.384, 8.151], [3.448, 2.837, 8.896], [7.683, 5.137, 8.558], [4.346, 7.973, 11.214], [4.848, 4.446, 7.28], [6.923, 8.059, 5.802], [3.56, 4.6, 5.026], [0.054, 5.727, 9.278], [4.938, 3.879, 11.358], [0.083, 6.417, 7.79], [1.482, 10.423, 9.217], [8.781, 2.547, 7.751], [7.608, 7.905, 10.345], [0.625, 4.854, 13.772], [1.397, 9.66, 13.386], [4.614, 8.972, 12.396], [0.452, 0.403, 5.624], [0.777, 2.924, 11.93], [10.4, 6.648, 6.18], [6.131, 1.59, 6.304], [0.516, 4.291, 9.471], [8.77, 6.991, 12.519], [1.228, 3.154, 5.229], [1.572, 3.88, 12.951], [7.602, 1.926, 6.864], [0.953, 1.858, 6.19], [0.374, 6.863, 10.429], [5.069, 4.354, 5.673], [8.76, 5.806, 9.694], [2.888, 7.609, 10.664], [7.159, 2.556, 11.324], [2.431, 1.623, 6.8], [10.278, 2.245, 7.244], [0.386, 1.47, 11.434], [8.012, 1.363, 10.616], [3.51, 1.493, 7.992], [5.62, 2.829, 5.352], [5.017, 1.381, 7.458], [8.108, 6.58, 11.14], [6.489, 3.969, 10.97], [8.871, 6.285, 5.694], [3.842, 5.042, 11.142], [0.905, 1.27, 9.896], [7.275, 6.494, 6.035], [7.14, 5.33, 11.601], [1.369, 7.949, 11.037], [2.263, 4.556, 7.29], [8.531, 4.134, 7.619], [7.111, 0.011, 10.447], [10.399, 9.663, 6.556], [6.222, 5.468, 5.28], [3.064, 0.186, 8.801], [1.262, 8.242, 12.639], [7.186, 9.444, 6.616], [0.559, 9.836, 14.747], [4.295, 9.906, 22.684], [2.251, 7.458, 17.599], [7.467, 4.818, 16.786], [9.531, 2.26, 20.682], [7.791, 7.466, 22.638], [7.797, 9.909, 22.686], [6.042, 3.508, 22.266], [5.534, 2.784, 18.472], [7.794, 0.849, 21.161], [1.188, 0.36, 19.102], [7.316, 3.855, 18.67], [4.293, 2.214, 22.633], [9.881, 8.765, 16.069], [4.297, 6.094, 21.16], [9.544, 10.23, 20.872], [3.326, 1.964, 16.296], [4.292, 4.657, 22.692], [0.818, 1.446, 16.765], [2.537, 2.254, 20.681], [0.797, 4.653, 22.696], [9.539, 7.508, 20.681], [6.046, 10.231, 20.869], [0.783, 3.292, 18.785], [8.868, 0.183, 16.33], [5.692, 3.761, 16.623], [2.468, 5.377, 18.284], [9.381, 5.312, 17.576], [6.697, 6.621, 16.816], [6.047, 8.759, 22.258], [6.04, 2.257, 20.678], [1.816, 1.362, 15.02], [7.792, 4.658, 22.696], [9.276, 3.134, 18.764], [6.272, 7.15, 14.171], [0.787, 2.211, 22.637], [9.541, 3.508, 22.271], [4.76, 10.228, 17.31], [6.046, 4.978, 20.876], [4.187, 1.159, 18.926], [7.794, 6.097, 21.166], [2.773, 10.016, 17.126], [3.645, 7.583, 14.5], [2.548, 8.756, 22.259], [0.798, 6.091, 21.164], [5.89, 7.458, 18.592], [4.829, 8.112, 16.805], [2.553, 7.503, 20.674], [7.787, 2.215, 22.639], [4.301, 7.464, 22.632], [9.546, 4.981, 20.884], [2.341, 9.077, 18.858], [4.294, 0.845, 21.159], [10.477, 5.135, 15.624], [0.729, 6.137, 19.133], [7.773, 6.615, 19.127], [3.613, 3.618, 18.346], [0.803, 7.462, 22.63], [8.238, 1.234, 18.956], [2.546, 4.976, 20.874], [9.545, 8.76, 22.264], [3.735, 5.702, 16.576], [6.174, 1.246, 17.314], [0.795, 9.903, 22.689], [3.804, 3.934, 15.718], [2.182, 1.938, 18.256], [4.354, 6.181, 19.06], [2.542, 10.228, 20.87], [0.793, 0.843, 21.163], [2.543, 3.507, 22.266], [8.927, 2.999, 16.718], [6.047, 7.506, 20.674], [10.704, 7.036, 15.504], [9.554, 6.809, 18.73], [2.526, 3.025, 14.006], [8.027, 6.79, 14.108], [6.439, 8.215, 15.818], [4.78, 6.381, 13.748], [8.412, 5.298, 14.989], [7.664, 0.307, 17.6], [2.846, 10.183, 14.02], [3.375, 7.346, 16.259], [9.914, 8.343, 17.941], [6.793, 9.244, 17.615], [4.582, 4.756, 14.131], [1.672, 4.464, 16.515], [9.735, 1.667, 15.957], [5.206, 8.489, 9.978], [4.314, 9.234, 14.067], [4.344, 9.059, 19.014], [5.503, 9.756, 15.209], [10.533, 2.083, 14.497]]}, "run_times": ["melt and quench of 2 cells with the learned potential PET-MAD, 64 runs (164 atoms): 2,243 to 5,578 s each on 4 vCPUs (AMD EPYC, Intel Xeon).", "r²SCAN relaxation, 128 runs (164 atoms): 92 to 671 s each on 16 vCPUs (AMD EPYC, Intel Xeon).", "HSE06 single point, 4 runs (164 atoms): 344 to 856 s each on 16 vCPUs (AMD EPYC, Intel Xeon)."]}